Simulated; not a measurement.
{"formula": "Ba4AgTe3", "space_group": "Pmmm", "property": "orbital make-up of the electronic states", "method": {"name": "r²SCAN+rVV10, with Löwdin's projections of the states", "program": "our DFT code", "known_error": "In our tests on 61 crystals, our DFT code and VASP agreed within 0.05 eV on a centre and 1 point on a share nine times in ten, but another choice of orbitals often changes a share by 10 to 60% of itself, and typically moves a centre by 0.1 eV, or by 0.3 for an early metal's d and 0.7 for a metal's p."}, "notes": ["Our DFT code projects the states on free atoms' orbitals, made orthogonal by Löwdin's method, and our own script averages over energy, so counts and shares are approximate.", "A shell's centre is the mean energy of the middle 80% of its filled states, over all its element's atoms, and its marks are the means around their 10% and 90% points. Its count includes its share of the bonds, so a formally empty shell has one too.", "Energies are from the Fermi level, and states are counted down to −12 eV, or −17 for Ba 5p, Te 5s and Te 5p. A shell may have gaps between its marks, so its centre is a mean and needn't be a level. Weight in a distant band can pull a mark far out, and the centre too.", "Densities of states are of both spins, and are converged to about 5%, except beside narrow peaks and in dips. Those at the Fermi level are averaged over about 0.1 eV, so beside a steep edge they take in its tail.", "The rest of the states lies in shells that aren't named, such as most elements' outer s, or in no orbital, as between the atoms. Most metals' empty p shells aren't projected on, so their neighbours' counts and shares take in part of that weight.", "The empty d shell of Ba is projected on for the shares, and not for the counts.", "The d shell of Ba is wide enough to take in part of the neighbours' states, so its weight at the Fermi level can be too high.", "These states are calculated without spin–orbit coupling, which would split Ba 5p and Te 5p."], "structure": {"cell": {"a": 4.898, "b": 6.956, "c": 9.96}, "sites": [["Ag", "1a", 0, 0, 0], ["Ba", "1e", 0, 0.5, 0], ["Ba", "1g", 0, 0.5, 0.5], ["Ba", "2s", 0.5, 0, 0.2522], ["Te", "1c", 0, 0, 0.5], ["Te", "2t", 0.5, 0.5, 0.2491]], "relaxed_in": "r²SCAN+rVV10", "starting_structure": "a calculated one from the Open Quantum Materials Database"}, "values": {"filled_shells": {"Ag 4d": {"electrons_per_atom": 9.9, "centre_eV": -5.25, "lower_mark_eV": -5.3, "upper_mark_eV": -5.2}, "Ba 5p": {"electrons_per_atom": 6.0, "centre_eV": -14.65, "lower_mark_eV": -14.9, "upper_mark_eV": -14.3}, "Te 5s": {"electrons_per_atom": 1.9, "centre_eV": -11.42, "lower_mark_eV": -12.5, "upper_mark_eV": -11.2}, "Te 5p": {"electrons_per_atom": 5.4, "centre_eV": -3.11, "lower_mark_eV": -3.8, "upper_mark_eV": -2.6}}, "states_at_the_fermi_level_per_eV_per_atom": 0.7, "mean_states_per_eV_per_atom_in_ranges_from_the_fermi_level": {"−1.5 to 0 eV": 0.084, "−0.3 to 0 eV": 0.39, "0 to 0.3 eV": 1.06, "0 to 1.5 eV": 0.67}, "shares_at_the_fermi_level_percent": {"Ba 5d": 74, "Te 5p": 3, "Te 5s": 1, "the rest": 22}, "states_at_the_fermi_level_per_eV_per_atom_of_its_element": {"Ag 4d": 0.026, "Ba 5d": 1.04, "Te 5s": 0.014, "Te 5p": 0.057}}, "ground_state": {"method": "r²SCAN+rVV10", "program": "our DFT code", "energy_above_hull_meV_per_atom": 97, "magnetic_order": "none"}, "notes_on_the_results": {"notes": ["Within 1.5 eV of the Fermi level the density of states, per eV and atom and averaged over about 0.1 eV, is highest (1.16) at +0.20 eV. It stays above half of that from −0.08 to +0.53 eV. Unaveraged, it is under 0.002, as in a gap or a very light band, from about −2.28 to −0.38 eV.", "The remaining notes are on the crystal's structure and ground state.", "The crystal's relaxation began in space group Pm with 8 atoms in the primitive cell, and ended within 0.03 Å of the higher symmetry of space group Pmmm."]}, "run_times": {"this_property": ["Our DFT code, r²SCAN+rVV10 single point with density of states, 2 runs (8 atoms, 140 k-points, 980-point k-mesh for the density of states): 2.5 to 2.9 min each on 16 vCPUs (Intel Xeon).", "Of these, the runs added for the analysis of the shells (methods run: r²SCAN+rVV10) used 41 vCPU-minutes.", "Of these, the runs added for the analysis of the Fermi level (methods run: r²SCAN+rVV10) used 46 vCPU-minutes.", "A calculation may also rest on runs that weren't added for it."]}}